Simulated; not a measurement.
{"formula": "SrGaTaO5", "space_group": "C2/c", "property": "point defect", "of": {"defect": "Ta vacancy"}, "method": {"name": "r²SCAN supercell at one k-point, searched from several starting structures in PBEsol, corrected for its size, and set against HSE06's band edges", "program": "VASP 6.6.1, with our DFT code for the band edges and the permittivity, and pydefect 0.10.1 for the correction"}, "notes": ["Charges from +3 to −5 were calculated, in a supercell of 80 atoms whose images lie 10.5 Å apart. There, at one mean-value k-point, away from Γ, VASP relaxed 78 defect structures with PBEsol, and then, with r²SCAN, the best at each charge that the defect held. A relaxation stops, often at its first step in the second functional, once it is predicted to gain under 4 meV more in the first or 8 meV in the second, and that gain is counted. One that runs out of steps may have up to 50 meV left. The size correction (after Kumagai and Oba) uses a static permittivity of 13 to 38 by axis.", "The band edges are HSE06's, by our DFT code, 5.2 eV apart. Aligned by the mean electrostatic potential, HSE06's valence-band top lies 0.74 eV below r²SCAN's, and its conduction-band bottom 0.34 eV above r²SCAN's, whose gap is 4.14 eV with the supercell's settings. These values leave out spin–orbit coupling, which narrows the ground state's gap by 0.05 eV. Unless it is said below, a deep level stays put while those edges move, so its depth changes by that edge's shift.", "Each charge's spin was chosen at a k-point that splits degenerate levels, and in PBEsol unless another came close there, so a higher one may be the true one. Only the nearest neighbours are listed, so longer bonds may be left out.", "The remaining notes are on the crystal's structure and ground state.", "In a wide-gap oxide of Ti, V, Nb, Ta, Mo or W, the gap in r²SCAN is typically 0 to 15% below the measured edge of absorption, by our tests."], "caution": "Some of these results are doubtful; see the notes after them.", "values": {"stable_charges": null, "transition_levels": null, "formation_energy_with_fermi_level_at_valence_band_top_eV": null, "formation_energy_with_fermi_level_in_mid_gap_eV": null}, "structure": {"cell": {"a": 6.912, "b": 9.239, "c": 7.482, "beta": 113.98}, "sites": [["Sr", "4e", 0, 0.3301, 0.25], ["Ga", "4e", 0, 0.6864, 0.25], ["Ta", "4a", 0, 0, 0], ["O", "4e", 0, 0.062, 0.25], ["O", "8f", 0.0961, 0.2008, 0.5999], ["O", "8f", 0.2003, 0.4402, 0.9129]], "relaxed_in": "r²SCAN", "starting_structure": "a calculated one from the Alexandria database"}, "ground_state": {"method": "r²SCAN", "program": "our DFT code", "energy_above_hull_meV_per_atom": 0, "magnetic_order": "none"}, "notes_on_the_results": {"notes": ["The defect's levels aren't settled, since at a charge of −1 a run didn't finish or didn't settle.", "The study goes on without counting those runs of the defect, so none of the numbers below is settled. As the Fermi level rises through the gap, the defect's charge goes from +3 to +2, then +1, then −1, then −2, then −4, then −5. (+3/+2) lies 1.20 eV above the valence-band top and 4.02 eV below the conduction-band bottom. (+2/+1) lies 1.72 eV above the valence-band top and 3.50 eV below the conduction-band bottom. (+1/−1) lies 1.87 eV above the valence-band top and 3.35 eV below the conduction-band bottom. It takes more than one electron at once, but there the charge 0 lies 0.05 eV higher, so near that a negative U isn't shown. (−1/−2) lies 2.31 eV above the valence-band top and 2.92 eV below the conduction-band bottom. (−2/−4) isn't settled: it comes out 2.38 eV above the valence-band top and 2.84 eV below the conduction-band bottom, but would move towards the trapped hole's level by as much as that one is too deep, divided by its change of charge. The crossing (−2/−5) doesn't depend on that, and lies 2.58 eV above the valence-band top. (−4/−5) lies 2.98 eV above the valence-band top and 2.24 eV below the conduction-band bottom: its hole traps itself on a single O (one with 1 Ga and 2 Sr neighbours). That comes from the closed shell's own orbital, counted from the band edge, which avoids the self-interaction that spreads such a carrier. This level moves with that edge, so HSE06's shift is no part of its depth.", "At a charge of −5, its 6 nearest O (at first 1.96 to 2.01 Å away) move by up to 0.7 Å outwards. At a charge of −2, with one unpaired electron and 95% of the atoms' spin on two O, one O atom nearby moves 1.2 Å, and then has 1 O at 1.34 Å, while one other O atom moves 0.8 Å away from the site. At a charge of −1, one O atom nearby moves 1.5 Å, and then has 2 O at 1.47 Å, while one other O atom moves 0.8 Å away from the site. At a charge of +1, one O atom nearby moves 1.6 Å, and then has 2 O at 1.44 to 1.50 Å, while one other O atom moves 0.8 Å, and 5 atoms have between them formed 3 O–O bonds of 1.44 to 1.50 Å. At a charge of +2, with one unpaired electron and 75% of the atoms' spin on two O, one O atom nearby moves 1.6 Å, and then has 2 O at 1.40 to 1.49 Å, while one other O atom moves 1.0 Å, and 5 atoms have between them formed 3 O–O bonds of 1.37 to 1.49 Å. At a charge of −4 the defect has the trapped hole. 85% of its orbital is on one O. The O's bond to Ga, of 1.75 Å, lengthens by 0.09 Å, and its 2 bonds to Sr, of 2.31 to 2.35 Å, lengthen by between 0.19 and 0.24 Å.", "Formation energy, not settled: 6.98 eV with the Fermi level in mid-gap (3.69 eV at the valence-band top and −5.70 eV at the conduction-band bottom), under the conditions of growth that favour the defect most, with a chemical potential, counted from the element at 0 K, of −8.68 eV for Ta, in equilibrium with O₂ gas at 1000 K and 1 bar, solid Ga₂O₃ from the Materials Project and solid Sr₂GaTaO₆ from the Materials Project. Under the conditions that favour it least, it costs 5.95 eV more. Where the energy is below zero, the defect would form until it had moved the Fermi level.", "At a charge of −2 the defect can capture an electron from the conduction-band bottom, which frees 2.62 eV. Its luminescence isn't settled, since with the atoms held the charge of −3 didn't stay on the defect, so these numbers are only for information. The atoms then move, by 16.7 amu^½ Å in mass-weighted distance, and give 3.13 eV to phonons, which is more than that, so it gives off no light. Of that relaxation, 0.50 eV is the correction for the cell's size, mostly for the ions' polarisation beyond it. The motion and its forces are only those within the cell. By the forces that set off that motion, the phonons' mean energy is 13 meV, and so the Huang–Rhys factor is 242. The two states' parabolas cross 0.02 eV up, which is the classical barrier to capture without light. Any error in HSE06's gap passes into these energies. This capture is at the level (−2/−3), 2.60 eV above the valence-band top and 2.62 eV below the conduction-band bottom. That isn't among the levels above, since the state at a charge of −3 misses being stable by 0.22 eV where it comes nearest. In that state, with two unpaired electrons and 66% of the atoms' spin on two O, one Ga atom nearby moves 1.1 Å, and then has 4 O at 1.81 to 1.88 Å.", "At a charge of −1 at least one starting structure didn't settle, or rearranged the whole cell, and is left out. At a charge of −3 or above, the vacancy's holes can bond the anions around it in many ways. So further starting structures brought those anions together, or moved one towards the empty site. The most promising new structures, if any, were also relaxed in r²SCAN, and count where it finds them clearly lower. A still lower one isn't ruled out. At a charge of −5 the correction for the cell's size is 3.3 eV. It takes the charge as a point, and hasn't been tested here at so high a charge, so what rests on that state is less sure than usual."], "on_the_method": {"known_error": "This sort of defect wasn't checked systematically, but donors' levels deeper than 0.1 eV were 0.4 eV from measured ones on average, and anion vacancies' 0.6 eV; formation energies were 0.5 eV off for Schottky and Frenkel pairs, nearly all in halides, and a like calculation of neutral oxygen vacancies was 0.8 eV off."}}, "run_times": {"this_property": ["Our DFT code, r²SCAN single point (16 atoms, 45 k-points): 3 s on 4 vCPUs (AMD EPYC 9R05).", "Our DFT code, HSE06 single point with band energies (16 atoms, 24 k-points, bands at 1 k-point): 41 s on 16 vCPUs (AMD EPYC).", "Our DFT code, r²SCAN single point with band energies (16 atoms, 100 k-points, bands at 4 k-points): 12 s on 4 vCPUs (Intel Xeon 6975P-C).", "Our DFT code, r²SCAN DFPT Γ-point phonons, permittivity and Born charges with their ground state (16 atoms, 45 k-points, further k-points of its own for the field's response): 27 s on 16 vCPUs (AMD EPYC).", "pydefect, finite-size charge corrections, 102 runs: 2 to 7 s each on 4 vCPUs, summing to 4.3 min.", "Its runs, timed or not, include those on the perfect crystal, and any on an element, but not those behind its hull of competing phases."]}}